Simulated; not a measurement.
{"step": "Ti(HCl)Cp(NH)* → TiCp(NH)* + HCl*", "abbreviations": {"Cp": "cyclopentadienyl, C5H5"}, "face": "TiN(100)", "about": "Part of a network of reactions for the thermal atomic layer deposition of TiN on itself. The slab was cut from the crystal at rev-vdW-DF2's lattice (a = 4.230 Å), and is 6.4 Å thick, with its lowest 50% of atoms held and N and Ti outermost. In rev-vdW-DF2 it had the lowest surface energy of 6 endings with the film's own formula, of 6 low-index faces that aren't polar, each in its smallest cell. In rev-vdW-DF2's tests of this slab with Cl, CO and an adatom, a finer k-mesh than the energies' moved an energy of adsorption by up to 0.03 eV (1.4%), a wider cell (where the site was the same) by 0.010 eV (0.5%), and more held layers by 0.12 eV (6.2%), where the percentages are of those energies' mean size. Its low work function can bring the program's warning of density in the vacuum, but 7.5 Å more vacuum moved the energies of NH₃, NH₂ and Br by under 0.001 eV (0.1% of their binding). Vibrations are taken on a rigid slab, so by the reduced mass the stretch of a bond to one of its N, other than H's, can be a quarter or more too low.", "method": "Plane-wave PAW DFT in our DFT code. rev-vdW-DF2 made the structures and vibrations, from starts that learned potentials proposed, and r²SCAN+rVV10, optB88-vdW and RPBE are single points on those structures. optB88-vdW is close kin to rev-vdW-DF2, so their agreement shows little, and RPBE has no dispersion, so it binds large fragments too weakly. A star marks what is adsorbed. Each fragment is alone in its cell on a clean face, where a film that grows is crowded and rough. Energies are electronic, with no zero-point energy unless they say so. The slab is Ti48N48, with its lowest 48 atoms held, in a cell of 1.07 nm² by 25 Å, with a dipole correction. Its k-mesh is 2×2 shifted for structures and 3×3 for energies, which are extrapolated from a Gaussian smearing of 0.2 eV. Each energy had a search for lower electronic states. rev-vdW-DF2's also tested for a magnet, and the other methods have spin only where it found one. Wavenumbers are with the slab held still, so by the reduced mass the stretch of a bond to one of its atoms is too low, by up to about half where that atom is much the lighter. Reactants and products are each at their lowest found, and apart, from runs that aren't among those timed here. Atoms count as bonded within 1.22 times the sum of their covalent radii plus 0.1 Å, and hollows of different stacking aren't told apart.", "search": "The learned potential PET-MAD began 18 scans and 40 guesses with the bonds half made, and refined the lowest, which it also tried at 24 other places. Another learned potential climbed from 32 copies of the lowest tops. DFT tried 2 of the lowest paths, and a lower one may exist. Moves between sites and conformers are taken to be faster than the step. One calculator jumped between all these structures, which is the likely cause of any warning on its trajectory's energy.", "known_errors": ["Against 15 barriers of small molecules on Ru, Rh, Ir and NiAl, derived from measurements (three are those of functionals that match molecular beams, one of them RPBE), the mean absolute error was 0.41 eV (46% of the mean size) in rev-vdW-DF2, 0.50 (55%) in r²SCAN+rVV10, 0.35 (39%) in optB88-vdW and 0.16 (18%) in RPBE. On average rev-vdW-DF2 put the 7 from the gas 0.56 eV (77%) too low, the 5 splittings on the surface 0.29 eV (31%) too low and the 3 recombinations 0.28 eV (22%) too high. In rev-vdW-DF2, 29 differences between them of over 0.2 eV (0.87 on average) were 58% off, and 86% had the right sign. So rev-vdW-DF2 missed our pass mark (0.2 eV and 25%, with differences under 50% off and 85% right in sign). RPBE met it. Trends between faces are barely tested. No measured case had a halogen, a precursor or a large ligand, or was on Mo or a silicide.", "In all 26 whole reactions that were checked against tabulated enthalpies (of metal halides, carbonyls and RuO₄), all four methods put the way from the gaseous precursor to the film too far uphill, by a mean 1.6 to 1.9 eV a molecule (47% to 57% of the mean size). Their spread doesn't show this error, and how it's shared among the steps is unknown.", "A random 162 steps were searched again on PET-MAD alone, about three times as hard and from another seed. In rev-vdW-DF2 its top was over 0.1 eV lower (about 14% of a typical barrier) in 24, and that much higher in 11. Only 10 of the lower ones were converged saddles that lead to the products, and those were at most 0.5 eV lower.", "As a test of the program alone, VASP made r²SCAN+rVV10 single points on the same structures for 1099 steps of smaller fragments without spin. Its barriers differed from our DFT code's by a mean 0.004 eV (0.6% of their mean size), and by at most 0.03."], "outcome": "On the lowest proposed path DFT couldn't converge this step's saddle, so the barrier is only an estimate, which may be too high or too low. The top is no stationary point: DFT relaxed it with its reacting coordinates held where PET-MAD's path was highest, and with springs on any other bond within the adsorbate that was about to part. Its distances from the slab were held too, as a first relaxation slid away from that point or was otherwise unsound. ", "in_rev-vdW-DF2": {"apart": {"TiCp(NH)*": "Ti to 1 N and 4 Ti; N to 1 Ti"}, "along_the_path": {"top": {"eV_against_the_top_on_the_structures_mesh": 0.0, "parting_Ti1–Cl12_Å": 2.89, "bonded": "Ti to 1 N and 4 Ti; H to 1 N; N to 1 Ti"}}, "at_the_top": {"bonds_to_the_slab_Å": {"Ti1–N(s)": [2.05], "Ti1–Ti(s)": [2.88, 2.91, 3.25, 3.37], "H13–N(s)": [1.24], "N14–Ti(s)": [2.06]}, "own_bonds_Å": {"Ti1–C2": 2.41, "Ti1–C4": 2.38, "C2–C4": 1.42, "Ti1–C6": 2.38, "C4–C6": 1.42, "Ti1–C8": 2.42, "C6–C8": 1.42, "Ti1–C10": 2.43, "C2–C10": 1.42, "C8–C10": 1.43, "Ti1–Cl12": 2.89, "Cl12–H13": 1.6, "Ti1–N14": 1.83}, "bader_charge_e": -0.02, "bader_charges_e": {"Ti1": 1.66, "C2": -0.13, "C4": -0.14, "C6": -0.12, "C8": -0.17, "C10": -0.2, "Cl12": -0.65, "N14": -1.26}, "work_function_eV": {"clean": 3.17, "with_it": 3.48}, "d_band_centre_of_the_bonded_atoms_when_clean_eV": 0.79, "largest_move_of_a_slab_atom_Å": 0.21, "wavenumbers_cm-1": "118i 29 57 85 94 110 151 194 197 255 280 286 346 414 492 590 601 619 629 711 781 784 802 825 828 863 879 887 983 1003 1011 1040 1052 1119 1235 1350 1356 1414 1422 3076 3104 3135 3147 3157 3419", "structure_Å": "Ti1 0.00 0.00 2.10; C2 0.51 -1.76 3.66; H3 1.54 -2.11 3.73; C4 -0.05 -0.67 4.38; H5 0.48 -0.04 5.09; C6 -1.39 -0.50 3.96; H7 -2.09 0.25 4.31; C8 -1.67 -1.50 2.99; H9 -2.63 -1.68 2.52; C10 -0.48 -2.28 2.80; H11 -0.39 -3.18 2.19; Cl12 2.76 0.55 2.78; H13 3.43 0.58 1.32; N14 -0.65 1.71 2.11; H15 -1.06 2.39 2.76; Ti(s) -0.74 1.89 0.06; Ti(s) 1.75 0.18 -0.22; Ti(s) -2.44 -0.65 -0.13; Ti(s) 0.11 -2.37 -0.13; N(s) -0.30 -0.25 0.09; N(s) 3.83 0.60 0.15"}}, "notes": ["Ti(HCl)Cp(NH)* has no energy, as it relaxed to TiCp(NH)Cl* + H*.", "HCl* has no energy, as it relaxed to Cl* + H*."], "run_times": ["a search for a fragment's poses with the learned potential PET-MAD (111 atoms): 1,052 s on 16 vCPUs (Intel Xeon).", "a search for a step's saddles with the learned potential PET-MAD (111 atoms): 3,017 s on 16 vCPUs (AMD EPYC).", "rev-vdW-DF2 search for a saddle and its ends in our DFT code, with the learned potential PET-MAD choosing the steps (111 atoms): 3,495 s on 16 vCPUs (AMD EPYC).", "rev-vdW-DF2 relaxation of a slab in our DFT code (96 atoms): 72 s on 16 vCPUs (Intel Xeon).", "rev-vdW-DF2 single point on a slab in our DFT code, with a search for lower electronic states, 2 runs (96 atoms): 53 to 339 s each on 16 vCPUs (AMD EPYC, Intel Xeon).", "r²SCAN+rVV10 single point on a slab in our DFT code, with a search for lower electronic states, 2 runs (96 to 111 atoms): 141 to 617 s each on 16 vCPUs (AMD EPYC, Intel Xeon).", "optB88-vdW single point on a slab in our DFT code, with a search for lower electronic states, 2 runs (96 to 111 atoms): 53 to 110 s each on 16 vCPUs (AMD EPYC, Intel Xeon).", "RPBE single point on a slab in our DFT code, with a search for lower electronic states, 2 runs (96 to 111 atoms): 69 to 125 s each on 16 vCPUs (Intel Xeon).", "searches for saddles and their ends with a learned potential, and not DFT (111 atoms): 20 s on one shared H100.", "rev-vdW-DF2 relaxation of a held top in our DFT code, with the learned potential PET-MAD choosing the steps (111 atoms): 547 s on 16 vCPUs (AMD EPYC).", "rev-vdW-DF2 single point on a slab in our DFT code, with a search for lower electronic states (111 atoms): 266 s on 32 vCPUs (AMD EPYC).", "rev-vdW-DF2 force constants of an adsorbate by finite differences in our DFT code, 3 runs (111 atoms): 678 to 2,843 s each on 16 vCPUs (AMD EPYC, Intel Xeon)."]}